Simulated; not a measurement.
{"formula": "SrIn2(P2O7)2", "space_group": "C2/c", "property": "spin–orbit splittings at the band edges", "method": {"name": "r²SCAN with spin–orbit coupling", "program": "dft", "known_error": "In our tests on 11 semiconductors with no atom heavier than tellurium, r²SCAN's split-off energies were typically 5% under the measured ones (in Carrier and Wei, arXiv:cond-mat/0403409), while its gaps are usually too narrow, and its spin splittings have had only one test against measurement (Sakano et al., arXiv:1205.3005)."}, "notes": ["The bands, and so the gap, were made self-consistent with spin–orbit coupling, with no atom moved.", "The crystal has an inversion, which with time reversal keeps every level twofold, so no band's spins are split.", "Coordinates of k are in the reciprocal axes of the conventional cell.", "The remaining notes are on the crystal's structure and ground state.", "The gap in r²SCAN is typically 20 to 30% too narrow, by our tests."], "values": {"r²SCAN_gap_without_the_coupling_eV": 4.67, "r²SCAN_gap_with_the_coupling_eV": 4.67, "valence_top_at": "near k = (0.17, 0.5, 0)", "conduction_bottom_at": "Γ", "valence_spin_splitting_meV": 0, "valence_spin_splitting_coefficient_α_eV_Å": 0, "conduction_spin_splitting_meV": 0, "conduction_spin_splitting_coefficient_α_eV_Å": 0}, "structure": {"cell": {"a": 16.398, "b": 6.59, "c": 10.183, "beta": 92.24}, "sites": [["Sr", "4e", 0, 0.2194, 0.25], ["In", "8f", 0.1169, 0.2922, 0.6193], ["P", "8f", 0.0785, 0.302, 0.923], ["P", "8f", 0.1774, 0.0325, 0.3572], ["O", "8f", 0.0061, 0.1587, 0.9023], ["O", "8f", 0.0733, 0.4144, 0.0528], ["O", "8f", 0.0877, 0.4369, 0.803], ["O", "8f", 0.1261, 0.1955, 0.4214], ["O", "8f", 0.1405, 0.0055, 0.7186], ["O", "8f", 0.1613, 0.1723, 0.9383], ["O", "8f", 0.2331, 0.4281, 0.6344]], "relaxed_in": "r²SCAN", "starting_structure": "a calculated one from the Open Quantum Materials Database"}, "ground_state": {"method": "r²SCAN", "program": "dft", "energy_above_hull_meV_per_atom": 0, "magnetic_order": "none"}, "notes_on_the_results": {"notes": ["Without the coupling, neither edge is a threefold level that lies clear of the other bands, so no split-off energy is given."]}, "run_times": {"this_property": ["r²SCAN+SOC single point with band energies (42 atoms, 24 k-points, with a search for the band edges over many further k-points): 51 s on 16 vCPUs (AMD EPYC)."]}}